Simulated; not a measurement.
{"film": "Ru", "face": "Ru(0001)", "precursor": "Ru(CH2CHCH2)2(cod)", "co_reactants": ["O3", "H2"], "abbreviations": {"cod": "1,5-cyclooctadiene, C8H12"}, "about": "A calculated cycle of thermal atomic layer deposition (ALD), in growth on one face of the film itself, so it says nothing of nucleation on another material. Its values are calculated, and use a measurement only where they say so. The precursor and the process may never have been tried, and volatility wasn't calculated. * marks an adsorbed species, (g) a gas and (s) a solid. Formulas show which atoms are joined, and no multiple bonds.", "caveat": "In rev-vdW-DF2's tests of this slab with Cl, CO and an adatom, a finer k-mesh than the energies' moved an energy of adsorption by up to 0.01 eV (0.5%), a wider cell (where the site was the same) by 0.01 eV (0.6%), and more held layers by 0.07 eV (3.3%), where the percentages are of those energies' mean size.", "series": ["Thermal ALD on Ru(0001) with O3 and then H2, in which the metal's precursor changes", "Thermal ALD on Ru(0001) from Ru(CH2CHCH2)2(cod), in which the co-reactant changes", "Thermal ALD from Ru(CH2CHCH2)2(cod) and O3 and then H2, in which the film or its face changes"], "conditions": "Ru(CH2CHCH2)2(cod) at 10 Pa for 2 s, then O3 at 100 Pa for 10 s, then H2 at 100 Pa for 10 s, each followed by 5 s in vacuum.", "method": {"slab": "The slab was cut from the crystal at rev-vdW-DF2's lattice (a = 2.711, c = 4.276 Å), and is 6.4 Å thick, with its lowest 50% of atoms held.", "dft": "Plane-wave PAW DFT in our DFT code. Each adsorbed fragment and each step was calculated alone on a slab about 11 to 14 Å wide. Learned potentials proposed poses and paths, and rev-vdW-DF2 gave the structures and the adsorbates' harmonic vibrations. r²SCAN+rVV10, optB88-vdW and RPBE are single points on those. optB88-vdW is close kin to rev-vdW-DF2, so their agreement shows little. RPBE has no dispersion, and can leave a molecule unbound on those structures, which acts as a false barrier to its landing, so its kinetics means little for bulky precursors.", "network": "The steps were listed by rule: the loss of each ligand, the scissions of small fragments, chosen transfers of H and of ligands, and the ways to volatile products. A step outside that list may be faster. A metal complex or silane that any of our cycles doses is taken only in the pose in which it lands, even where a step makes it on the face. Some have a form that is lower by 0.2 to about 2 eV, so such a step can be far too slow. A larger ligand breaks down only by the one or two routes that a rough search with the learned potential PET-MAD found easiest, and takes H in one order. That choice matters: for one Ru precursor, adding other cycles' carbon fragments cut the growth 7 to 600 times, and the precursor's own deposition thousands of times.", "rates": "Harmonic transition-state theory, on the adsorbates' own modes less a saddle's lowest, with those under 50 cm⁻¹ raised to that, and ideal gases with their full entropy. There's no tunnelling, and equivalent paths count once. Diffusion and a molecule's landing in its adsorbed state are assumed to have no barrier. An atom joins or leaves a solid, with no barrier, as a bare adatom. On a flat face a lone one usually lies well above the solid, so the last ligand may leave more easily at a real step or island. A metal atom can also do so with one of the face's O, as at a kink, and in a further run with one halogen. Either can give etching, which may or may not be real. Where DFT's layers of a compound film's own elements, or of Al or Zn, gather into islands, atoms also pass straight between those and the solids, which can speed etching as well as growth, though a step's values are a lone adatom's. Other atoms first have to leave theirs.", "simulation": "Our own mean-field rate equations, with 15 sites a nm² and nothing fitted to measurements, ran from the clean face for up to 100 cycles. Residues can go on building up for thousands, so even a growth that isn't marked as still changing may later fall, or stop. By-products never return, one with a metal, Si or B but no C or H leaves no faster than its vapour pressure in that functional allows (where it isn't also a reactant, and the calculated solids and 100 Pa of O2 can make it up; RPBE's is often many powers of ten above the others', and can give false etching), and the face keeps its structure. In a cycle, residues stay on top and block the face, and a solid that their chemical potentials favour is only noted. The precursor was also run by itself, on the steps that all its cycles on this face share, and once more with its metal's carbides, nitrides, oxides and phosphides free to grow and one atomic layer of the film within reach. Any carbon of its own can also become graphite, with no barrier, in a third such run, and in no other. In those three its own O, and its N except on a nitride, are crowded as its other fragments are. No other solid has a surface of its own, so the model can miss the growth of an oxide that ends a real window. The cycles ended sooner only where they repeated exactly, or were very slow to integrate. Any others are marked as still changing if their deposit varied by over 5% plus 0.005 atoms a nm² in the last 30, unless they swing. A swing's mean can depend on the time steps. Bare foreign adatoms that are under 1e-20 a site name no solid, unless the face also holds islands of them, or bare carbon chains.", "crowding": "A fragment's binding weakens as in DFT's layers of it, or of one with the same two or more atoms other than H, and steeply beyond the densest, which a small cell can make too sharp for a large ligand. Any other, and NH3, is raised by the layer's spreading pressure times its van der Waals footprint, and if it's volatile by at most its binding. Any attraction in DFT's layers is left out, unless single atoms gather into islands. A gas with a calculated vapour pressure counts as volatile above 1e-4 Pa, a sharp switch that can itself start or stop the growth. Only this cycle's own layers lend their curves, so another cycle on this face may crowd the same fragment differently. A molecule that may lie on top of the layer takes almost no room, so one that evaporates slowly can pile up past a layer. A metal complex's saddle is raised as its reactants are, and any other by the mean of its two sides. There are no hydrogen bonds between unlike species, so NH3 and H2O are hindered too much. In 5678 of our rev-vdW-DF2 calculations of a fragment or a saddle in a layer of another, made after this rule was chosen, the mean rise was 0.52 eV, and 0.80 eV by this rule, whose mean error was 0.50 eV (77% of the rises' mean size). 40% of those layers were of O, CO, Cl or F, and 75% on pure metals. A full layer can jam, since a step's products need their whole size in it, which can give a false lack of growth. Growth can be very sensitive to those sizes: making one residue 7% smaller cut one cycle's a hundredfold, and giving fragments that differ only in H their own sizes, in place of one, moved some onsets by over 200 K, in several functionals alike. The model also assumes that H crowds only H, that bare metal atoms crowd only each other, that a co-reactant's own O, N, halogen, Si, B, Al or Zn species crowd only each other (but for O beside a halide or oxide precursor), and that all the rest crowd each other. In DFT's layers those groups do crowd each other. The assumption stands in for a real layer's defects and for reactions on top of it, so the groups' amounts can add up to more than a real face holds. One further run has a single group. Where a layer was calculated in two cells, and its lone fragment binds more strongly in the wider one than in the narrower, that gain is left out, as is any smaller repulsion."}, "checks_against_measurements": ["This model missed our pass mark against published processes (70% of each outcome right, and temperatures within 50 K, better than guessing their median and 75% in order). So did an earlier version, whose cases guided its changes. It ran at its own doses, on flat faces, and is fitted to no case, but wasn't built blind to any. Growth counted, self-limited or not, at any temperature that the paper tried, unless one foreign solid stayed favoured. The figures are rev-vdW-DF2's. Its new cases are too few for a pass. Of 6 processes that grew the metal, it grew it in 3, but all of those are just old cases with one more dose. In 6 that grew an oxide or a nitride, it grew no metal, but nothing else either. For 7 precursors, its temperatures of decomposition were a mean 219 K from the published ones (42% of the absolute temperature; +162 K with its sign), or 120 K (23%; +40 K) if their carbon can become graphite, against 85 K for guessing their median. Many of the published ones are only upper bounds, and one is disputed. On the old cases, which are no test of the changes, it grew the metal in 19 of the 24 that did (RPBE in 4, and rev-vdW-DF2 in 2 if every adsorbate crowds every other), and wrongly in 3 of the 11 that didn't. It was off by 78 K (16%; +58 K) in 18 lowest reported temperatures of growth, against 47 K for guessing, and by 267 K (50%; +255 K) in 8 of decomposition, or 126 K (24%; +37 K) with graphite, against 86 K. Temperatures outside 50 to 650 °C count as those ends, and without graphite 9 of the 15 precursors didn't decompose below 650 °C. Most of the processes that grew the metal burn the ligands of Ru, Rh or Ir, and none confirms the model's growth from a chloride, or of a silicide or an aluminide.", "Against the tabulated enthalpies of 26 whole reactions of 12 precursors (halides, carbonyls and RuO₄), for each molecule of precursor, the mean absolute error was 1.57 eV (47% of the mean size) in rev-vdW-DF2, 1.59 (47%) in r²SCAN+rVV10, 1.94 (57%) in optB88-vdW and 1.76 (52%) in RPBE. Every one was too far uphill in every method, so the methods' spread doesn't show this error. VASP repeated three of them in all but RPBE, and was a further 0.05 to 0.36 eV uphill (2% to 13% of the error). In rev-vdW-DF2, 93 differences between them of over 0.3 eV (5.1 on average) were 15% off, and 95% had the right sign. So rev-vdW-DF2 missed our pass mark (0.5 eV and 15%). For 3 that burn two precursors' ligands, the mean absolute error was 5.53 eV (8.9% of the mean size) in rev-vdW-DF2, 4.46 (7.1%) in r²SCAN+rVV10, 5.67 (9.1%) in optB88-vdW and 4.88 (7.8%) in RPBE. So rev-vdW-DF2 missed our pass mark (the same).", "Against 15 barriers of small molecules on Ru, Rh, Ir and NiAl, derived from measurements (three are those of functionals that match molecular beams, one of them RPBE), the mean absolute error was 0.41 eV (46% of the mean size) in rev-vdW-DF2, 0.50 (55%) in r²SCAN+rVV10, 0.35 (39%) in optB88-vdW and 0.16 (18%) in RPBE. On average rev-vdW-DF2 put the 7 from the gas 0.56 eV (77%) too low, the 5 splittings on the surface 0.29 eV (31%) too low and the 3 recombinations 0.28 eV (22%) too high. In rev-vdW-DF2, 29 differences between them of over 0.2 eV (0.87 on average) were 58% off, and 86% had the right sign. So rev-vdW-DF2 missed our pass mark (0.2 eV and 25%, with differences under 50% off and 85% right in sign). RPBE met it. Trends between faces are barely tested. No measured case had a halogen, a precursor or a large ligand, or was on Mo or a silicide.", "Against 9 binding energies of H, O and small molecules on Ru, Rh and Ir, derived from measurements, the mean absolute error was 0.33 eV (29% of the mean size) in rev-vdW-DF2, 0.49 (43%) in r²SCAN+rVV10, 0.33 (29%) in optB88-vdW and 0.29 (25%) in RPBE. In rev-vdW-DF2, all of them were too strong. RPBE's error is mostly that of NH₃ and two alkanes, which it binds too weakly or not at all. In rev-vdW-DF2, 7 differences between them of over 0.2 eV (0.61 on average) were 25% off, and 100% had the right sign. So rev-vdW-DF2 missed our pass mark (0.2 eV and 25%, with differences under 50% off and 85% right in sign). Trends between faces are barely tested. No measured case had a halogen, a precursor or a large ligand, or was on Mo or a compound."], "this_network": {"fragments": 117, "steps": {"with a saddle": 212, "with no saddle on their lowest proposed path": 3, "with an estimated top": 6, "dropped, since a fragment of theirs falls apart by itself": 1}, "layers": 12}, "how_steps_are_given": "Each functional's list is the reaction energy and the barrier (electronic, in eV), and log10 of the rate constant per second at 200, 300 and 400 °C. All are for the bare face, and count from reactants that lie apart, so crowding changes them. A rate is the constant times each reactant's coverage, and a landing's is for one site at its dose's pressure. The bonds and the prefactor are rev-vdW-DF2's, and the prefactor goes with the electronic barrier at 300 °C. The lists of fastest steps rank only scissions, chosen transfers and desorption, and not additions or most other reverse steps, which may be faster.", "cycle": {"simulation": "rev-vdW-DF2's at 300 °C", "outcome": "self-limited growth", "its last cycle's balance for each Ru atom, to two figures, without traces but with side reactions, which an endless supply of gas can make huge": "Ru(CH2CHCH2)2(cod)(g) + 1.3e+07 O3(g) → Ru(s) + 14 CO2(g) + 0.83 H2(g) + 1.9e+07 O2(g) + 10 H2O(g)", "route": "One closed route along that cycle's net flows, for one unit of Ru. Others run beside it, so its net reaction needn't be the balance. On balance this route takes up no H2.", "net": {"reaction": "Ru(CH2CHCH2)2(cod)(g) + 39 O3(g) → Ru(s) + 14 CO2(g) + 39 O2(g) + 11 H2O(g)", "electronic energy, and free energy at 200, 300 and 400 °C with each gas at 1 bar, in eV": {"rev-vdW-DF2": [-132.61, -149.0, -152.55, -156.01], "r²SCAN+rVV10": [-150.96, -167.36, -170.91, -174.37], "optB88-vdW": [-134.49, -150.89, -154.44, -157.9], "RPBE": [-138.65, -155.05, -158.6, -162.06]}, "agreement": "The functionals agree on the sign at 300 °C, where they differ by up to 18.36 eV, or 12% of its mean size.", "by_other_methods": {"about": "Enthalpy at 298 K, partly from measurement. The gases and the solid's free atoms are in each method, in Gaussians, with rev-vdW-DF2's vibrations. The atoms condense by their elements' measured enthalpies of sublimation (CRC Handbook, 2000), and a compound forms from its elements in rev-vdW-DF2. It has no spin–orbit coupling, whose lowering of a heavy atom would put deposition further downhill. No rate or simulation uses it. Against the tabulated enthalpies of 12 reductions of gaseous halides and oxides by H₂, the mean absolute error was 0.46 eV (20% of the mean size) in ωB97M-V, 0.55 (23%) in ωB97M(2) and 0.35 (15%) in CCSD(T). So ωB97M-V missed our pass mark (0.5 eV and 15%). On the 26 reactions by which the slabs' methods were checked, the mean absolute error was 0.72 eV (21% of the mean size) in ωB97M-V, 0.85 (25%) in ωB97M(2) and 0.32 (9.4%) in CCSD(T). On the 3 that burn ligands, the mean absolute error was 1.68 eV (2.7% of the mean size) in ωB97M-V, 1.68 (2.7%) in ωB97M(2) and 0.32 (2.1%) in CCSD(T) (on the 1 that gave a value). No scored case had Rh or Ir.", "enthalpy_at_25_°C_eV": {"CCSD(T)": -147.3, "ωB97M-V": -159.3, "ωB97M(2)": -157.16}}}, "doses": [{"dose": "Ru(CH2CHCH2)2(cod)", "sum": "Ru(CH2CHCH2)2(cod)(g) → Ru(s) + 7/2 CCHCHC* + 15/2 H2(g)", "steps": [{"step": "Ru(CH2CHCH2)2(cod)(g) → Ru(CH2CHCH2)2(cod)*", "rev-vdW-DF2": [-1.47, 0.0, 3.7, 3.6, 3.6], "r²SCAN+rVV10": [-1.88, 0.0, 3.7, 3.6, 3.6], "optB88-vdW": [-1.45, 0.0, 3.7, 3.6, 3.6], "RPBE": [0.48, 0.48, -5.5, -4.6, -4.0]}, {"step": "Ru(CH2CHCH2)2(cod)* → Ru(CH2CHCH2)(CH2CCH2)(cod)* + H*", "times": "1/2", "rev-vdW-DF2": [-2.12, 0.35, 11.9, 12.1, 12.3], "r²SCAN+rVV10": [-2.43, 0.32, 12.2, 12.4, 12.5], "optB88-vdW": [-1.65, 0.52, 10.1, 10.6, 11.0], "RPBE": [-0.76, 1.12, 3.8, 5.4, 6.5], "bonds_at_the_saddle": "C–H 1.38 Å", "log10_prefactor": 15.2}, {"step": "Ru(CH2CHCH2)2(cod)* → Ru(CH2CHCH2)(CH2CHCH)(cod)* + H*", "times": "1/2", "rev-vdW-DF2": [-2.58, 0.21, 11.8, 12.0, 12.2], "r²SCAN+rVV10": [-2.92, 0.23, 11.6, 11.8, 12.0], "optB88-vdW": [-2.2, 0.25, 11.3, 11.6, 11.8], "RPBE": [-1.27, 0.24, 11.5, 11.7, 11.9], "bonds_at_the_saddle": "C–H 1.54 Å", "log10_prefactor": 13.8}, {"step": "Ru(CH2CHCH2)(CH2CCH2)(cod)* → Ru(CH2CHCH2)(cod)* + CH2CCH2*", "times": "1/2", "rev-vdW-DF2": [-0.38, 0.45, 7.4, 8.4, 9.1], "r²SCAN+rVV10": [-0.39, 0.52, 6.7, 7.8, 8.6], "optB88-vdW": [-0.46, 0.32, 8.9, 9.6, 10.1], "RPBE": [-0.69, 0.3, 9.0, 9.7, 10.2], "bonds_at_the_saddle": "Ru–C 3.10 Å", "log10_prefactor": 12.4}, {"step": "Ru(CH2CHCH2)(CH2CHCH)(cod)* → Ru(CH2CHCH2)(cod)* + CH2CHCH*", "times": "1/2", "rev-vdW-DF2": [-0.14, 0.71, 6.0, 7.4, 8.3], "r²SCAN+rVV10": [-0.21, 0.73, 5.7, 7.2, 8.2], "optB88-vdW": [-0.05, 0.67, 6.4, 7.7, 8.6], "RPBE": [-0.31, 0.48, 8.5, 9.4, 10.1], "bonds_at_the_saddle": "Ru–C 2.96 Å", "log10_prefactor": 13.6}, {"step": "Ru(CH2CHCH2)(cod)* → Ru(cod)* + CH2CHCH2*", "rev-vdW-DF2": [-0.22, 0.23, 11.2, 11.7, 12.0], "r²SCAN+rVV10": [-0.25, 0.27, 10.8, 11.3, 11.7], "optB88-vdW": [-0.23, 0.16, 12.0, 12.3, 12.5], "RPBE": [-0.41, 0.08, 12.8, 13.0, 13.1], "bonds_at_the_saddle": "Ru–C 3.07 Å", "log10_prefactor": 13.7}, {"step": "Ru(cod)* → Ru(cyclo[CCH2CH2CHCHCH2CH2CH])* + H*", "rev-vdW-DF2": [-0.49, 0.21, 11.7, 11.9, 12.0], "r²SCAN+rVV10": [-0.56, 0.21, 11.7, 11.9, 12.0], "optB88-vdW": [-0.36, 0.32, 10.6, 11.0, 11.2], "RPBE": [-0.09, 0.35, 10.3, 10.7, 11.0], "bonds_at_the_saddle": "C–H 1.53 Å", "log10_prefactor": 13.7}, {"step": "Ru(cyclo[CCH2CH2CHCHCH2CH2CH])* → Ru* + cyclo[CCH2CH2CHCHCH2CH2CH]*", "note": "Its top isn't a converged saddle, but is held where a learned potential's was.", "rev-vdW-DF2": [-0.08, 1.02, 2.7, 4.5, 5.8], "r²SCAN+rVV10": [-0.18, 1.01, 2.8, 4.5, 5.8], "optB88-vdW": [0.08, 1.02, 2.7, 4.5, 5.8], "RPBE": [0.38, 1.38, -1.1, 1.3, 3.1], "log10_prefactor": 13.4}, {"step": "cyclo[CCH2CH2CHCHCH2CH2CH]* → cyclo[CCCH2CH2CHCHCH2CH2]* + H*", "rev-vdW-DF2": [-0.56, 0.07, 13.0, 13.1, 13.1], "r²SCAN+rVV10": [-0.59, 0.08, 13.0, 13.1, 13.1], "optB88-vdW": [-0.55, 0.08, 13.0, 13.1, 13.1], "RPBE": [-0.55, 0.06, 13.0, 13.1, 13.1], "bonds_at_the_saddle": "C–H 1.49 Å", "log10_prefactor": 13.7}, {"step": "cyclo[CCCH2CH2CHCHCH2CH2]* → cyclo[CCCH2CH2CHCHCH2CH]* + H*", "rev-vdW-DF2": [-0.34, 0.29, 11.2, 11.5, 11.8], "r²SCAN+rVV10": [-0.36, 0.3, 11.1, 11.4, 11.7], "optB88-vdW": [-0.2, 0.44, 9.6, 10.2, 10.7], "RPBE": [-0.14, 0.49, 9.1, 9.8, 10.3], "bonds_at_the_saddle": "C–H 1.57 Å", "log10_prefactor": 14.1}, {"step": "cyclo[CCCH2CH2CHCHCH2CH]* → cyclo[CCCH2CH2CCHCH2CH]* + H*", "rev-vdW-DF2": [-0.15, 0.31, 11.0, 11.4, 11.7], "r²SCAN+rVV10": [-0.15, 0.32, 10.8, 11.3, 11.6], "optB88-vdW": [-0.11, 0.34, 10.6, 11.1, 11.4], "RPBE": [-0.08, 0.37, 10.3, 10.9, 11.2], "bonds_at_the_saddle": "C–H 1.64 Å", "log10_prefactor": 14.1}, {"step": "cyclo[CCCH2CH2CCHCH2CH]* → cyclo[CCCH2CH2CCCH2CH]* + H*", "rev-vdW-DF2": [-0.38, 0.26, 11.3, 11.7, 11.9], "r²SCAN+rVV10": [-0.47, 0.22, 11.8, 12.1, 12.3], "optB88-vdW": [-0.32, 0.32, 10.7, 11.2, 11.5], "RPBE": [-0.32, 0.32, 10.8, 11.2, 11.5], "bonds_at_the_saddle": "C–H 1.50 Å", "log10_prefactor": 14.0}, {"step": "cyclo[CCCH2CH2CCCH2CH]* → CCH2CH2CCCH2CHC*", "rev-vdW-DF2": [-0.95, 0.44, 8.4, 9.2, 9.7], "r²SCAN+rVV10": [-1.05, 0.43, 8.5, 9.3, 9.8], "optB88-vdW": [-0.97, 0.46, 8.2, 9.0, 9.6], "RPBE": [-1.09, 0.41, 8.7, 9.4, 9.9], "bonds_at_the_saddle": "C–C 1.92 Å", "log10_prefactor": 13.0}, {"step": "CCH2CH2CCCH2CHC* → CCH2CH2CCCHCHC* + H*", "rev-vdW-DF2": [-0.16, 0.68, 7.8, 8.8, 9.5], "r²SCAN+rVV10": [-0.22, 0.69, 7.8, 8.8, 9.5], "optB88-vdW": [-0.06, 0.84, 6.2, 7.4, 8.4], "RPBE": [-0.02, 0.82, 6.4, 7.6, 8.5], "bonds_at_the_saddle": "C–H 1.55 Å", "log10_prefactor": 14.8}, {"step": "CCH2CH2CCCHCHC* → CCHCH2CCCHCHC* + H*", "rev-vdW-DF2": [-0.14, 0.5, 8.7, 9.5, 10.0], "r²SCAN+rVV10": [-0.2, 0.46, 9.1, 9.8, 10.3], "optB88-vdW": [-0.07, 0.58, 7.8, 8.8, 9.4], "RPBE": [0.02, 0.67, 6.9, 8.0, 8.7], "bonds_at_the_saddle": "C–H 1.56 Å", "log10_prefactor": 13.9}, {"step": "CCHCH2CCCHCHC* → CCH2CHC* + CCHCHC*", "rev-vdW-DF2": [-0.5, 0.86, 4.6, 6.2, 7.2], "r²SCAN+rVV10": [-0.59, 0.9, 4.2, 5.8, 6.9], "optB88-vdW": [-0.45, 0.92, 4.1, 5.7, 6.8], "RPBE": [-0.54, 0.88, 4.4, 6.0, 7.0], "bonds_at_the_saddle": "C–C 1.90 Å", "log10_prefactor": 13.7}, {"step": "CCH2CHC* → CCHCHC* + H*", "rev-vdW-DF2": [-0.41, 0.36, 10.3, 10.8, 11.1], "r²SCAN+rVV10": [-0.47, 0.34, 10.6, 11.0, 11.3], "optB88-vdW": [-0.33, 0.46, 9.3, 9.9, 10.4], "RPBE": [-0.29, 0.48, 9.1, 9.8, 10.3], "bonds_at_the_saddle": "C–H 1.50 Å", "log10_prefactor": 14.0}, {"step": "CH2CHCH2* → CH2CHCH* + H*", "rev-vdW-DF2": [-0.32, 0.31, 10.7, 11.1, 11.4], "r²SCAN+rVV10": [-0.4, 0.27, 11.1, 11.4, 11.7], "optB88-vdW": [-0.25, 0.38, 10.0, 10.5, 10.9], "RPBE": [-0.26, 0.36, 10.2, 10.7, 11.0], "bonds_at_the_saddle": "C–H 1.56 Å", "log10_prefactor": 13.8}, {"step": "CH2CCH2* → CH2CCH* + H*", "times": "1/2", "rev-vdW-DF2": [-0.5, 0.41, 9.6, 10.2, 10.7], "r²SCAN+rVV10": [-0.56, 0.44, 9.4, 10.0, 10.5], "optB88-vdW": [-0.38, 0.46, 9.1, 9.8, 10.3], "RPBE": [-0.44, 0.44, 9.3, 10.0, 10.4], "bonds_at_the_saddle": "C–H 1.62 Å", "log10_prefactor": 13.8}, {"step": "CH2CHCH* → CH2CHC* + H*", "times": "3/2", "rev-vdW-DF2": [-0.35, 0.23, 11.4, 11.7, 11.9], "r²SCAN+rVV10": [-0.4, 0.23, 11.4, 11.7, 12.0], "optB88-vdW": [-0.33, 0.25, 11.2, 11.5, 11.8], "RPBE": [-0.34, 0.23, 11.4, 11.7, 11.9], "bonds_at_the_saddle": "C–H 1.57 Å", "log10_prefactor": 13.8}, {"step": "CH2CCH* → CH2C* + CH*", "times": "1/2", "rev-vdW-DF2": [-0.5, 0.78, 4.8, 6.2, 7.2], "r²SCAN+rVV10": [-0.6, 0.8, 4.5, 6.0, 7.0], "optB88-vdW": [-0.54, 0.76, 5.0, 6.4, 7.4], "RPBE": [-0.48, 0.77, 4.9, 6.3, 7.3], "bonds_at_the_saddle": "C–C 2.04 Å", "log10_prefactor": 13.1}, {"step": "CH2CHC* → CHCHC* + H*", "times": "3/2", "rev-vdW-DF2": [-0.23, 0.33, 10.7, 11.1, 11.4], "r²SCAN+rVV10": [-0.26, 0.33, 10.7, 11.1, 11.4], "optB88-vdW": [-0.18, 0.38, 10.1, 10.7, 11.0], "RPBE": [-0.17, 0.38, 10.1, 10.7, 11.1], "bonds_at_the_saddle": "C–H 1.59 Å", "log10_prefactor": 14.0}, {"step": "CH2C* → CHC* + H*", "times": "1/2", "rev-vdW-DF2": [-0.1, 0.81, 6.2, 7.5, 8.4], "r²SCAN+rVV10": [-0.18, 0.77, 6.6, 7.8, 8.7], "optB88-vdW": [0.03, 0.94, 4.8, 6.3, 7.4], "RPBE": [0.05, 0.93, 4.9, 6.4, 7.4], "bonds_at_the_saddle": "C–H 1.48 Å", "log10_prefactor": 14.6}, {"step": "Ru* → Ru(s)", "reaction_energy_eV": {"rev-vdW-DF2": -1.34, "r²SCAN+rVV10": -1.37, "optB88-vdW": -1.26, "RPBE": -1.24}}, {"step": "CHC* + H* → C2H2*", "times": "1/2", "rev-vdW-DF2": [0.07, 0.75, 5.4, 6.8, 7.8], "r²SCAN+rVV10": [0.15, 0.8, 4.9, 6.4, 7.5], "optB88-vdW": [0.02, 0.75, 5.4, 6.9, 7.8], "RPBE": [0.01, 0.74, 5.5, 6.9, 7.9], "bonds_at_the_saddle": "C–H 1.59 Å", "log10_prefactor": 13.4}, {"step": "C2H2* → 2 CH*", "times": "1/2", "rev-vdW-DF2": [-0.42, 0.8, 4.8, 6.2, 7.2], "r²SCAN+rVV10": [-0.53, 0.82, 4.5, 6.0, 7.0], "optB88-vdW": [-0.45, 0.78, 5.0, 6.3, 7.3], "RPBE": [-0.38, 0.79, 4.9, 6.3, 7.3], "bonds_at_the_saddle": "C–C 2.09 Å", "log10_prefactor": 13.2}, {"step": "CH* → C* + H*", "times": "3/2", "rev-vdW-DF2": [0.05, 0.84, 5.2, 6.6, 7.6], "r²SCAN+rVV10": [-0.04, 0.82, 5.4, 6.8, 7.8], "optB88-vdW": [0.11, 0.9, 4.6, 6.1, 7.2], "RPBE": [0.12, 0.9, 4.7, 6.2, 7.2], "bonds_at_the_saddle": "C–H 1.62 Å", "log10_prefactor": 14.1}, {"step": "CHCHC* + C* → CCHCHC*", "times": "3/2", "rev-vdW-DF2": [-0.28, 1.02, 2.0, 3.9, 5.3], "r²SCAN+rVV10": [-0.14, 1.16, 0.5, 2.7, 4.2], "optB88-vdW": [-0.3, 1.04, 1.8, 3.8, 5.1], "RPBE": [-0.34, 1.01, 2.1, 4.0, 5.4], "bonds_at_the_saddle": "C–C 2.00 Å", "log10_prefactor": 12.9}, {"step": "2 H* → H2*, with no saddle by assumption", "times": "15/2", "note": "Many starts of H2* fell apart as they relaxed on the learned potential PET-MAD, so the simulation lets it split and rejoin with no saddle, beside any path that has one. DFT didn't test that.", "reaction_energy_eV": {"rev-vdW-DF2": 0.71, "r²SCAN+rVV10": 0.77, "optB88-vdW": 0.67, "RPBE": 0.66}}, {"step": "H2* → H2(g)", "times": "15/2", "rev-vdW-DF2": [0.52, 0.52, 9.1, 9.9, 10.5], "r²SCAN+rVV10": [0.69, 0.69, 7.3, 8.5, 9.3], "optB88-vdW": [0.44, 0.44, 9.9, 10.6, 11.1], "RPBE": [0.28, 0.28, 11.6, 12.0, 12.3], "log10_prefactor": 14.5}]}, {"dose": "O3", "sum": "7/2 CCHCHC* + 39 O3(g) → 14 CO2(g) + 7/2 H2(g) + 39 O2(g) + 11 O*", "steps": [{"step": "CCHCHC* → CHCHC* + C*", "times": "7/2", "rev-vdW-DF2": [0.28, 1.3, -0.4, 1.9, 3.6], "r²SCAN+rVV10": [0.14, 1.3, -0.4, 2.0, 3.6], "optB88-vdW": [0.3, 1.33, -0.7, 1.7, 3.4], "RPBE": [0.34, 1.35, -1.0, 1.5, 3.2], "bonds_at_the_saddle": "C–C 2.00 Å", "log10_prefactor": 13.4}, {"step": "O3(g) → O2* + O*", "times": "39", "note": "No minimum was found for O3*, whose pieces stand for it.", "rev-vdW-DF2": [-5.37, 0.0, 5.1, 5.0, 5.0], "r²SCAN+rVV10": [-5.83, 0.0, 5.1, 5.0, 5.0], "optB88-vdW": [-5.46, 0.0, 5.1, 5.0, 5.0], "RPBE": [-4.38, 0.0, 5.1, 5.0, 5.0]}, {"step": "CHCHC* → CCHC* + H*", "times": "7/2", "rev-vdW-DF2": [0.09, 0.65, 7.6, 8.6, 9.3], "r²SCAN+rVV10": [0.06, 0.66, 7.5, 8.5, 9.2], "optB88-vdW": [0.17, 0.73, 6.7, 7.9, 8.7], "RPBE": [0.14, 0.7, 7.0, 8.1, 8.9], "bonds_at_the_saddle": "C–H 1.67 Å", "log10_prefactor": 14.3}, {"step": "CCHC* → CHC* + C*", "times": "7/2", "rev-vdW-DF2": [-0.33, 0.91, 4.3, 5.9, 7.1], "r²SCAN+rVV10": [-0.47, 0.86, 4.7, 6.3, 7.4], "optB88-vdW": [-0.3, 0.95, 3.9, 5.6, 6.8], "RPBE": [-0.27, 0.96, 3.7, 5.5, 6.7], "bonds_at_the_saddle": "C–C 1.90 Å", "log10_prefactor": 13.9}, {"step": "CHC* + O* → CHCO*", "times": "7/2", "rev-vdW-DF2": [0.84, 2.14, -9.6, -5.6, -2.8], "r²SCAN+rVV10": [0.98, 2.37, -12.0, -7.6, -4.5], "optB88-vdW": [0.85, 2.1, -9.2, -5.3, -2.5], "RPBE": [0.65, 2.05, -8.7, -4.9, -2.2], "bonds_at_the_saddle": "C–O 1.81 Å", "log10_prefactor": 13.2}, {"step": "CHCO* → CO* + CH*", "times": "7/2", "rev-vdW-DF2": [-0.89, 0.36, 10.0, 10.6, 11.1], "r²SCAN+rVV10": [-0.95, 0.43, 9.3, 10.1, 10.6], "optB88-vdW": [-0.99, 0.34, 10.2, 10.8, 11.3], "RPBE": [-1.11, 0.26, 11.1, 11.5, 11.9], "bonds_at_the_saddle": "C–C 1.74 Å", "log10_prefactor": 13.8}, {"step": "O2* → O2(g)", "times": "39", "rev-vdW-DF2": [1.0, 1.0, 5.8, 7.5, 8.7], "r²SCAN+rVV10": [0.82, 0.82, 7.7, 9.1, 10.1], "optB88-vdW": [1.02, 1.02, 5.5, 7.3, 8.5], "RPBE": [0.36, 0.36, 12.6, 13.1, 13.1], "log10_prefactor": 16.3}, {"step": "CH* → C* + H*", "times": "7/2", "values": "as above"}, {"step": "C* + O* → CO*", "times": "21/2", "rev-vdW-DF2": [0.25, 2.28, -10.4, -6.1, -3.2], "r²SCAN+rVV10": [0.44, 2.51, -12.7, -8.1, -4.8], "optB88-vdW": [0.18, 2.3, -10.6, -6.3, -3.3], "RPBE": [-0.21, 2.21, -9.6, -5.5, -2.6], "bonds_at_the_saddle": "C–O 1.77 Å", "log10_prefactor": 13.9}, {"step": "CO* + O* → CO2*", "times": "14", "rev-vdW-DF2": [1.39, 1.67, -4.9, -1.8, 0.4], "r²SCAN+rVV10": [1.45, 1.85, -6.7, -3.3, -0.9], "optB88-vdW": [1.46, 1.68, -5.0, -1.9, 0.3], "RPBE": [1.5, 1.68, -4.9, -1.8, 0.3], "bonds_at_the_saddle": "O–C 1.69 Å", "log10_prefactor": 12.9}, {"step": "CO2* → CO2(g)", "times": "14", "rev-vdW-DF2": [0.5, 0.5, 10.9, 11.8, 12.4], "r²SCAN+rVV10": [0.74, 0.74, 8.3, 9.7, 10.6], "optB88-vdW": [0.45, 0.45, 11.4, 12.2, 12.8], "RPBE": [-0.37, 0.0, 13.0, 13.1, 13.1], "log10_prefactor": 16.2}, {"step": "2 H* → H2*, with no saddle by assumption", "times": "7/2", "values": "as above"}, {"step": "H2* → H2(g)", "times": "7/2", "values": "as above"}]}, {"dose": "H2", "sum": "11 H2(g) + 11 O* → 11 H2O(g)", "steps": [{"step": "H2(g) → H2*", "times": "11", "rev-vdW-DF2": [-0.52, 0.0, 5.8, 5.7, 5.7], "r²SCAN+rVV10": [-0.69, 0.0, 5.8, 5.7, 5.7], "optB88-vdW": [-0.44, 0.0, 5.8, 5.7, 5.7], "RPBE": [-0.28, 0.0, 5.8, 5.7, 5.7]}, {"step": "H2* → 2 H*, with no saddle by assumption", "times": "11", "note": "Many starts of H2* fell apart as they relaxed on the learned potential PET-MAD, so the simulation lets it split and rejoin with no saddle, beside any path that has one. DFT didn't test that.", "reaction_energy_eV": {"rev-vdW-DF2": -0.71, "r²SCAN+rVV10": -0.77, "optB88-vdW": -0.67, "RPBE": -0.66}}, {"step": "H* + O* → OH*", "times": "22", "rev-vdW-DF2": [0.73, 1.64, -3.7, -0.7, 1.5], "r²SCAN+rVV10": [0.81, 1.77, -5.1, -1.8, 0.5], "optB88-vdW": [0.7, 1.64, -3.7, -0.7, 1.5], "RPBE": [0.67, 1.62, -3.5, -0.5, 1.6], "bonds_at_the_saddle": "O–H 1.33 Å", "log10_prefactor": 13.8}, {"step": "2 OH* → H2O* + O*", "times": "11", "rev-vdW-DF2": [-0.2, 0.33, 9.9, 10.3, 10.6], "r²SCAN+rVV10": [-0.18, 0.43, 8.9, 9.5, 10.0], "optB88-vdW": [-0.21, 0.33, 9.9, 10.4, 10.7], "RPBE": [-0.39, 0.18, 11.5, 11.7, 11.8], "bonds_at_the_saddle": "O–H 1.30 Å, H–O 1.16 Å", "log10_prefactor": 13.3}, {"step": "H2O* → H2O(g)", "times": "11", "rev-vdW-DF2": [0.61, 0.61, 9.0, 9.9, 10.6], "r²SCAN+rVV10": [0.74, 0.74, 7.6, 8.8, 9.6], "optB88-vdW": [0.61, 0.61, 9.0, 10.0, 10.6], "RPBE": [0.17, 0.17, 13.0, 13.1, 13.1], "log10_prefactor": 15.3}]}]}, "competing_reactions": {"fastest_steps_of_each_reactant_and_ligand": {"Ru(CH2CHCH2)2(cod)*": [{"step": "Ru(CH2CHCH2)2(cod)* → Ru(CH2CHCH2)(CH2CCH2)(cod)* + H*", "values": "as above"}, {"step": "Ru(CH2CHCH2)2(cod)* → Ru(CH2CHCH2)(CH2CHCH)(cod)* + H*", "values": "as above"}, {"step": "Ru(CH2CHCH2)2(cod)* → Ru(CH2CHCH2)(cod)* + CH2CHCH2*", "note": "Its top isn't a converged saddle, but is held where a learned potential's was.", "rev-vdW-DF2": [-2.39, 0.43, 9.5, 10.2, 10.7], "r²SCAN+rVV10": [-2.73, 0.46, 9.3, 10.0, 10.5], "optB88-vdW": [-2.0, 0.44, 9.5, 10.2, 10.7], "RPBE": [-1.31, 0.44, 9.5, 10.2, 10.7], "log10_prefactor": 14.0}, {"step": "Ru(CH2CHCH2)2(cod)* → Ru(CH2CHCH2)2(cod)(g)", "rev-vdW-DF2": [1.47, 1.47, 1.4, 4.2, 6.1], "r²SCAN+rVV10": [1.88, 1.88, -3.0, 0.6, 3.0], "optB88-vdW": [1.45, 1.45, 1.6, 4.3, 6.2], "RPBE": [-0.48, 0.0, 13.0, 13.1, 13.1], "log10_prefactor": 17.1}], "H2*": [{"step": "H2* → 2 H*", "rev-vdW-DF2": [-0.71, 0.04, 13.0, 13.1, 13.1], "r²SCAN+rVV10": [-0.77, 0.02, 13.0, 13.1, 13.1], "optB88-vdW": [-0.67, 0.05, 13.0, 13.1, 13.1], "RPBE": [-0.66, 0.04, 13.0, 13.1, 13.1], "bonds_at_the_saddle": "H–H 1.18 Å", "log10_prefactor": 13.4}, {"step": "H2* → H2(g)", "values": "as above"}], "CH2CHCH2*": [{"step": "CH2CHCH2* → CH2CHCH* + H*", "values": "as above"}, {"step": "CH2CHCH2* → CH2CCH2* + H*", "rev-vdW-DF2": [-0.11, 0.4, 9.6, 10.3, 10.7], "r²SCAN+rVV10": [-0.1, 0.45, 9.2, 9.9, 10.4], "optB88-vdW": [-0.12, 0.36, 10.1, 10.7, 11.1], "RPBE": [-0.14, 0.32, 10.5, 11.0, 11.3], "bonds_at_the_saddle": "C–H 1.62 Å", "log10_prefactor": 13.8}, {"step": "CH2CHCH2* + O* → CH2CHCH* + OH*", "rev-vdW-DF2": [0.41, 1.46, -1.2, 1.3, 3.1], "r²SCAN+rVV10": [0.41, 1.53, -2.0, 0.7, 2.5], "optB88-vdW": [0.45, 1.53, -1.9, 0.7, 2.6], "RPBE": [0.4, 1.48, -1.5, 1.1, 2.9], "bonds_at_the_saddle": "C–H 1.48 Å, H–O 1.28 Å", "log10_prefactor": 14.1}], "cod*": [{"step": "cod* → cyclo[CCH2CH2CHCHCH2CH2CH]* + H*", "rev-vdW-DF2": [-0.43, 0.15, 12.5, 12.6, 12.7], "r²SCAN+rVV10": [-0.47, 0.15, 12.5, 12.6, 12.7], "optB88-vdW": [-0.38, 0.2, 12.0, 12.2, 12.4], "RPBE": [-0.34, 0.22, 11.8, 12.0, 12.2], "bonds_at_the_saddle": "C–H 1.54 Å", "log10_prefactor": 14.0}, {"step": "cod* + O* → cyclo[CCH2CH2CHCHCH2CH2CH]* + OH*", "rev-vdW-DF2": [0.3, 1.26, 1.0, 3.1, 4.7], "r²SCAN+rVV10": [0.33, 1.35, -0.1, 2.3, 4.0], "optB88-vdW": [0.32, 1.28, 0.7, 2.9, 4.5], "RPBE": [0.33, 1.28, 0.7, 2.9, 4.5], "bonds_at_the_saddle": "C–H 1.47 Å, H–O 1.27 Å", "log10_prefactor": 14.2}, {"step": "cod* → cod(g)", "rev-vdW-DF2": [2.36, 2.36, -7.3, -2.7, 0.5], "r²SCAN+rVV10": [2.85, 2.85, -12.5, -7.0, -3.1], "optB88-vdW": [2.04, 2.04, -3.9, 0.2, 3.0], "RPBE": [0.11, 0.11, 13.0, 13.1, 13.1], "log10_prefactor": 18.1}]}, "the_precursor_alone": {"about": "One dose and purge of the precursor on the clean face at 400 °C, in rev-vdW-DF2's simulation.", "gases_given_off_less_taken_up_per_nm2": {"H2(g)": 9.4, "Ru(CH2CHCH2)2(cod)(g)": -1.2}, "left_on_each_nm2": {"CCHCHC*": 4.4}, "one_of_its_routes": "Ru(CH2CHCH2)2(cod)(g) → Ru(s) + 7/2 CCHCHC* + 15/2 H2(g)", "steps": [{"step": "Ru(CH2CHCH2)2(cod)(g) → Ru(CH2CHCH2)2(cod)*", "values": "as above"}, {"step": "Ru(CH2CHCH2)2(cod)* → Ru(CH2CHCH2)(CH2CCH2)(cod)* + H*", "times": "1/2", "values": "as above"}, {"step": "Ru(CH2CHCH2)2(cod)* → Ru(CH2CHCH2)(CH2CHCH)(cod)* + H*", "times": "1/2", "values": "as above"}, {"step": "Ru(CH2CHCH2)(CH2CCH2)(cod)* → Ru(CH2CHCH2)(cod)* + CH2CCH2*", "times": "1/2", "values": "as above"}, {"step": "Ru(CH2CHCH2)(CH2CHCH)(cod)* → Ru(CH2CHCH2)(cod)* + CH2CHCH*", "times": "1/2", "values": "as above"}, {"step": "Ru(CH2CHCH2)(cod)* → Ru(cod)* + CH2CHCH2*", "values": "as above"}, {"step": "Ru(cod)* → Ru(cyclo[CCH2CH2CHCHCH2CH2CH])* + H*", "values": "as above"}, {"step": "Ru(cyclo[CCH2CH2CHCHCH2CH2CH])* → Ru* + cyclo[CCH2CH2CHCHCH2CH2CH]*", "values": "as above"}, {"step": "cyclo[CCH2CH2CHCHCH2CH2CH]* → cyclo[CCCH2CH2CHCHCH2CH2]* + H*", "values": "as above"}, {"step": "cyclo[CCCH2CH2CHCHCH2CH2]* → cyclo[CCCH2CH2CHCHCH2CH]* + H*", "values": "as above"}, {"step": "cyclo[CCCH2CH2CHCHCH2CH]* → cyclo[CCCH2CH2CCHCH2CH]* + H*", "values": "as above"}, {"step": "cyclo[CCCH2CH2CCHCH2CH]* → cyclo[CCCH2CH2CCCH2CH]* + H*", "values": "as above"}, {"step": "cyclo[CCCH2CH2CCCH2CH]* → CCH2CH2CCCH2CHC*", "values": "as above"}, {"step": "CCH2CH2CCCH2CHC* → CCH2CH2CCCHCHC* + H*", "values": "as above"}, {"step": "CCH2CH2CCCHCHC* → CCHCH2CCCHCHC* + H*", "values": "as above"}, {"step": "CCHCH2CCCHCHC* → CCH2CHC* + CCHCHC*", "values": "as above"}, {"step": "CCH2CHC* → CCHCHC* + H*", "values": "as above"}, {"step": "CH2CHCH2* → CH2CHCH* + H*", "values": "as above"}, {"step": "CH2CCH2* → CH2CCH* + H*", "times": "1/2", "values": "as above"}, {"step": "CH2CHCH* → CH2CHC* + H*", "times": "3/2", "values": "as above"}, {"step": "CH2CCH* → CH2C* + CH*", "times": "1/2", "values": "as above"}, {"step": "CH2CHC* → CHCHC* + H*", "times": "3/2", "values": "as above"}, {"step": "CH2C* → CHC* + H*", "times": "1/2", "values": "as above"}, {"step": "CHC* → CH* + C*", "times": "1/2", "rev-vdW-DF2": [-0.3, 1.04, 2.1, 3.9, 5.3], "r²SCAN+rVV10": [-0.41, 1.07, 1.8, 3.7, 5.1], "optB88-vdW": [-0.32, 1.03, 2.2, 4.0, 5.4], "RPBE": [-0.26, 1.05, 2.0, 3.9, 5.2], "bonds_at_the_saddle": "C–C 2.12 Å", "log10_prefactor": 13.1}, {"step": "CH* → C* + H*", "values": "as above"}, {"step": "CHCHC* + C* → CCHCHC*", "times": "3/2", "values": "as above"}, {"step": "2 H* → H2*, with no saddle by assumption", "times": "15/2", "values": "as above"}, {"step": "H2* → H2(g)", "times": "15/2", "values": "as above"}, {"step": "Ru* → Ru(s)", "values": "as above"}]}, "by_thermodynamics": {"about": "Each reactant's most favourable overall reaction by itself or with the film, whatever its rate, among the calculated solids and this network's gases, by rev-vdW-DF2's free energy at 300 °C.", "Ru(CH2CHCH2)2(cod)": {"reaction": "Ru(CH2CHCH2)2(cod)(g) → Ru(s) + 17/2 C(s) + 11/2 CH4(g)", "electronic energy, and free energy at 200, 300 and 400 °C with each gas at 1 bar, in eV": {"rev-vdW-DF2": [-6.22, -9.61, -10.24, -10.86], "r²SCAN+rVV10": [-6.38, -9.77, -10.4, -11.01], "optB88-vdW": [-6.31, -9.7, -10.33, -10.94], "RPBE": [-6.24, -9.63, -10.26, -10.87]}, "agreement": "The functionals agree on the sign at 300 °C, where they differ by up to 0.16 eV, or 2% of its mean size."}, "O3": {"reaction": "3/2 Ru(s) + O3(g) → 3/2 RuO2(s)", "electronic energy, and free energy at 200, 300 and 400 °C with each gas at 1 bar, in eV": {"rev-vdW-DF2": [-6.59, -5.51, -5.3, -5.09], "r²SCAN+rVV10": [-7.4, -6.32, -6.11, -5.9], "optB88-vdW": [-7.05, -5.96, -5.75, -5.54], "RPBE": [-5.23, -4.15, -3.94, -3.73]}, "agreement": "The functionals agree on the sign at 300 °C, where they differ by up to 2.17 eV, or 41% of its mean size."}, "H2": "none"}, "decomposition_in_the_gas": {"method": "Single points in Gaussian bases in our DFT code, on PBE0-D3(BJ) structures, for the single steps that a search with the learned potential OrbMol-v2 found likeliest. Saddles have transition-state theory's rates, and bonds that break without one a ceiling, from rejoining at every collision. The rates are for 10 Pa of the vapour in 100 Pa of N2, and are forward ones alone, so less is lost where the products rejoin. Surfaces, chains and routes of several steps aren't counted, and can be far faster. Against 5 measured rates of silanes' and aluminium alkyls' eliminations at high pressure, the rates were off by a mean factor of 18.1 in ωB97M-V, 19.8 in PBE0-D3(BJ) and 86.0 in r²SCAN-D4. As free-energy barriers, in ωB97M-V, 8 differences between them of over 0.2 eV (0.68 on average) were 29% off, and 100% had the right sign. So ωB97M-V missed our pass mark (tenfold, with differences under 50% off and 85% right in sign). No transition metal's rate was checked, nor the slowing at low pressure. These rates aren't in the simulation.", "Ru(CH2CHCH2)2(cod)": {"fastest_at_400_°C": "Ru(CH2CHCH2)2(cod) → Ru(CH2CHCH2)2 + cod", "doubts": ["A cyclic diene can pass its hydrogens to the metal and on to another ligand, or lose them as H2, in several steps, which the total lacks.", "Some of these results are doubtful; see the notes after them."], "log10 of a ceiling on the calculated channels' forward rate per second at 200, 300 and 400 °C": {"ωB97M-V": [-3.5, 0.9, 3.9], "PBE0-D3(BJ)": [-3.3, 1.1, 4.2], "r²SCAN-D4": [-2.5, 1.7, 4.6], "ωB97M(2)": [-7.9, -2.9, 0.6], "CCSD(T)": [-6.0, -1.3, 2.0]}, "notes_on_the_results": {"doubts": ["ωB97M-V's energy of Ru(CH2CHCH2)2(cod) → Ru(CH2CHCH2)2 + cod is 29 kJ/mol below CCSD(T)'s 273 (both electronic), so the main value is unsure.", "The energy of Ru(CH2CHCH2)2(cod) → Ru(CH2CHCH2)2 + cod by ωB97M(2) lies 37 kJ/mol outside the other functionals' 244 to 254 (all electronic). Either side may be wrong."]}}, "O3": {"fastest_at_400_°C": "O3 → O2 + O", "log10 of a ceiling on the calculated channels' forward rate per second at 200, 300 and 400 °C": {"ωB97M-V": [0.5, 1.8, 2.7], "PBE0-D3(BJ)": [0.5, 1.8, 2.7], "r²SCAN-D4": [-1.4, 0.2, 1.4], "ωB97M(2)": [0.3, 1.6, 2.5], "CCSD(T)": [-1.6, 0.1, 1.3]}}, "H2": {"fastest_at_400_°C": "H2 → 2 H", "log10 of a ceiling on the calculated channels' forward rate per second at 200, 300 and 400 °C": {"ωB97M-V": [-39.8, -31.6, -25.8], "PBE0-D3(BJ)": [-38.0, -30.1, -24.5], "r²SCAN-D4": [-39.4, -31.3, -25.6], "ωB97M(2)": [-39.8, -31.6, -25.8], "CCSD(T)": [-40.2, -31.9, -26.1]}}}}, "simulated_growth": {"about": "Simulated every 25 °C. Growth is the metal's atoms a nm² in the last cycle, and counts from 0.15. It's unlimited, as in chemical vapour deposition, if it's over 30 or if a dose of the precursor by itself still deposits over a quarter as much after 200 to 1,900 s of it, on the shared steps, which lack any traps or routes that this cycle's add. That deposit may then still be changing, by tenfold or more. What one reactant deposits otherwise is named at about that share, and etching is a net loss of the metal. Such rates assume an endless supply of gas. Self-limited growth needn't be saturated, since the cycle may clear the residues that stop a reactant by itself. A window is where growth is self-limited, the metal's share of the deposit is within 9 at.% of the film's, the precursor doesn't go on depositing with its residues, and no foreign solid is named. One is named only if it's favoured at the end of every dose (in unlimited growth, of the precursor's), among the elements and the incomplete set of compounds, nearly all binary, that were calculated. The face also has to hold over one atom a nm² of each of its foreign elements, even if only in whole ligands, so a solid may be favoured within a window too. Of several, the one that gains most for each of its atoms is named, though another may be more stable. Where the cycles swing, and no solid passes that test in all of them, one that passes it in over half of them is named. All four functionals put every checked deposition from a halide, a carbonyl or RuO4 too far uphill, by about half of its enthalpy's mean size, so a lack of growth, or etching, may be false even where they agree.", "doubt": "The precursor's carbon has no sink in the model's main runs, so any that stays shuts the face, and limits the growth by assumption. A lack of deposition by the precursor alone, or a window's upper end, is therefore no sign that it's stable. In the other limit, if its carbon can also become graphite with no barrier, which may be too easy, the precursor alone first goes on depositing at 350 °C in rev-vdW-DF2. Only bare C atoms and chains become graphite, so any other fragments can jam the face, and delay that by over 100 K. At 300 °C in optB88-vdW the cycles don't settle, but swing, and their mean is given. Such swings need the model's uniform layer, and may not be real. Up to 400 °C the film is etched as RuO4 in only some functionals (350 to 400 °C in RPBE), so that may be their error. Whether rev-vdW-DF2 has a window rests on which adsorbates are assumed to crowd each other.", "rev-vdW-DF2": {"outcomes": {"50 to 125 °C": "no growth of Ru, with solid RuO2 favoured", "150 to 175 °C": "no growth of Ru", "200 to 650 °C": "self-limited growth"}, "°C": [100, 150, 200, 250, 300, 350, 400], "Ru in a cycle": [0, 0, 0.23, 1.2, 1.2, 1.2, 1.2], "Ru from the precursor alone, with no sink for its carbon": [0, 0, 0, 0, 0, 0, 0], "Ru from the precursor alone, if its residues can form solids, and its carbon graphite, with no barrier": [0.02, 0, 0, 0, 0, 2.2, 2.2], "C left in broken ligands by its first dose": [15, 17, 17, 18, 18, 18, 18], "at_175_°C_where_the_cycles_give_no_growth": {"left_on_each_nm2": {"O*": 8.6, "CCHCHC*": 4.2, "C*": 0.14, "H*": 0.085}, "most_limiting_step": "CCHCHC* → CHCHC* + C*, in the dose and purge of O3. Its barrier on the bare face is 1.30 eV. Made ten times faster both ways, it raises the growth a few cycles later from 0.037 to 1.1, the most of 43 tried that pile up no residue. Over the last 20 of 200 more cycles the mean growth is 1.1 with that haste, and 0.037 without."}}, "r²SCAN+rVV10": {"outcomes": {"50 to 175 °C": "no growth of Ru, with solid RuO2 favoured", "200 to 650 °C": "self-limited growth"}, "°C": [100, 150, 200, 250, 300, 350, 400], "Ru in a cycle": [0, 0, 0.15, 1.2, 1.2, 1.2, 1.2], "Ru from the precursor alone, with no sink for its carbon": [0, 0, 0, 0, 0, 0, 0], "Ru from the precursor alone, if its residues can form solids, and its carbon graphite, with no barrier": [0.0094, 0, 0, 0, 0, 0, 2.2], "C left in broken ligands by its first dose": [15, 17, 17, 17, 18, 18, 18], "at_175_°C_where_the_cycles_give_no_growth": {"left_on_each_nm2": {"O*": 14, "CCHCHC*": 3.7, "H*": 3.1, "RuO(cod)*": 0.39}, "most_limiting_step": "The face is still slowly filling with C, of which the doses remove less than they bring."}}, "optB88-vdW": {"outcomes": {"50 to 150 °C": "no growth of Ru, with solid RuO2 favoured", "175 °C": "no growth of Ru", "200 to 225 °C": "self-limited growth", "250 to 275 °C": "no growth of Ru", "300 to 650 °C": "self-limited growth"}, "°C": [100, 150, 200, 250, 300, 350, 400], "Ru in a cycle": [0, 0, 0.33, 0, 0.74, 1.2, 1.2], "Ru from the precursor alone, with no sink for its carbon": [0, 0, 0, 0, 0, 0, 0], "Ru from the precursor alone, if its residues can form solids, and its carbon graphite, with no barrier": [0, 0, 0, 0, 0, 2.2, 2.3], "where_the_layer_swings_from_cycle_to_cycle_so_that_the_last_ones'_mean_is_given": "300 °C", "C left in broken ligands by its first dose": [16, 17, 17, 18, 18, 18, 18], "at_175_°C_where_the_cycles_give_no_growth": {"left_on_each_nm2": {"O*": 10, "CCHCHC*": 4.0, "C*": 0.17, "RuO(cod)*": 0.074}, "most_limiting_step": "CCHCHC* → CHCHC* + C*, in the dose and purge of O3. Its barrier on the bare face is 1.33 eV. Made ten times faster both ways, it raises the growth a few cycles later from 0.048 to 0.28, the most of 44 tried that pile up no residue. Over the last 20 of 200 more cycles the mean growth is 0.28 with that haste, and 0.048 without."}}, "RPBE": {"outcomes": {"50 to 150 °C": "no growth of Ru, with solid RuO2 favoured", "175 to 325 °C": "no growth of Ru", "350 to 650 °C": "etching"}, "°C": [100, 150, 200, 250, 300, 350, 400], "Ru in a cycle": [0, 0, 0, 0, 0, -0.17, -1.1], "Ru from the precursor alone, with no sink for its carbon": [0, 0, 0, 0, 0, 0, 0], "Ru from the precursor alone, if its residues can form solids, and its carbon graphite, with no barrier": [0, 0, 0, 0, 0, 0, 0], "C left in broken ligands by its first dose": [0, 0, 0, 0, 0, 0, 0], "at_325_°C_where_the_cycles_give_no_growth": {"left_on_each_nm2": {"O*": 3.6}}}, "rev-vdW-DF2, if every adsorbate crowds every other": {"50 to 175 °C": "no growth of Ru, with solid RuO2 favoured", "200 °C": "no growth of Ru", "225 to 425 °C": "no growth of Ru, with solid C favoured", "450 to 650 °C": "self-limited growth, with solid C favoured"}}, "one_simulated_cycle": {"about": "Cycle 3 of rev-vdW-DF2's simulation at 300 °C, on each nm². Only the largest amounts are given.", "doses": [{"dose": "Ru(CH2CHCH2)2(cod)", "gases_given_off_less_taken_up": {"H2(g)": 9.4, "Ru(CH2CHCH2)2(cod)(g)": -1.2}, "left_after_its_purge": {"CCHCHC*": 4.3, "O*": 3.7, "CCHCHCC*": 0.06}}, {"dose": "O3", "gases_given_off_less_taken_up": {"O2(g)": 24000000, "O3(g)": -16000000, "CO2(g)": 18, "H2(g)": 3.8, "H2O(g)": 0.61}, "left_after_its_purge": {"O*": 16}}, {"dose": "H2", "gases_given_off_less_taken_up": {"H2(g)": -12, "H2O(g)": 12}, "left_after_its_purge": {"O*": 3.7}}]}, "simulated_window_up_to_400_°C": {"rev-vdW-DF2": "200 to 400 °C", "r²SCAN+rVV10": "200 to 400 °C", "optB88-vdW": "200 to 225 and 300 to 400 °C", "RPBE": "none", "agreement": "The functionals disagree on whether there is one.", "rev-vdW-DF2, if every adsorbate crowds every other": "none", "what the precursor's own deposition leaves of each window if its carbon can also become graphite with no barrier": {"rev-vdW-DF2": "200 to 325 °C", "r²SCAN+rVV10": "200 to 350 °C", "optB88-vdW": "200 to 225 and 300 °C"}, "caveat": "Within rev-vdW-DF2's window, a long dose of the precursor by itself favours solid C. It might go on decomposing on that solid, which the model can't show, so a real window may end far lower.", "solids_within_a_cycle": "At 300 °C rev-vdW-DF2 favours solid C after Ru(CH2CHCH2)2(cod), by 0.76 eV an atom; and RuO2 after O3, by 0.80 eV an atom. The model keeps such atoms on top, for another dose to remove, so a real film may be less pure, or that solid."}}